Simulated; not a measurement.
{"formula": "Tl3PaSb3S8", "space_group": "R-3m", "property": "Bader charges", "method": {"name": "r²SCAN+rVV10, with Bader's analysis of the density", "program": "our DFT code", "known_error": "In our tests on over 100 crystals, our DFT code's and VASP's mean charges of an element differed by 0.01 e in the median, and by about 0.3 e at most, in perchlorates, where our DFT code's match a calculation with all the electrons."}, "notes": ["Sites are numbered by element in the order of the structure's list, and are given only where an element's atoms differ by 0.05 e or more.", "A Bader charge is not an oxidation state: in a salt it's usually smaller, and in an alloy it also counts how the atoms share the space.", "Our own script averages the atoms' charges, and gives any maximum of the density on a bond between two like atoms of a non-metal or metalloid to those atoms.", "Electrons between the atoms, as in an electride, count as an atom's unless the density has a maximum there.", "The values leave out spin–orbit coupling.", "The remaining notes are on the crystal's structure and ground state.", "Few compounds of Pa have been made, so a missing competing phase is likelier than usual.", "A partly filled 5f shell has several states in r²SCAN, and a calculation can end in one that is up to 0.1 eV per atom above the lowest, with another gap and another ranking of the magnetic orders.", "r²SCAN puts the filled 5f levels of protactinium too high and the empty ones too low, which can close a gap.", "r²SCAN+rVV10 can give a metal moments that are too large, or that the real one lacks, and can choose the wrong order."], "caution": "The crystal's structure or ground state is in some doubt; see the notes after the results.", "structure": {"cell": {"a": 8.009, "c": 22.127}, "sites": [["Tl", "9d", 0.5, 0, 0.5], ["Pa", "3a", 0, 0, 0], ["Sb", "9e", 0.5, 0, 0], ["S", "6c", 0, 0, 0.2644], ["S", "18h", 0.1654, 0.8346, 0.0671]], "relaxed_in": "r²SCAN+rVV10", "starting_structure": "a calculated one from the Alexandria database"}, "values": {"mean_charges_e": {"Tl": 0.61, "Pa": 2.2, "Sb": 1.29, "S": -0.98}, "charges_of_unlike_sites_e": {"S1": -0.93, "S2": -1.0}, "mean_basin_volumes_Å3": {"Tl": 30.5, "Pa": 20.1, "Sb": 20.3, "S": 28.7}}, "ground_state": {"method": "r²SCAN+rVV10", "program": "our DFT code", "energy_above_hull_meV_per_atom": 64, "magnetic_order": "antiferromagnetic"}, "notes_on_the_results": {"notes": ["The remaining notes are on the crystal's structure and ground state.", "The ground state's moments on protactinium are the spins alone, without the orbital moments that spin–orbit coupling brings. The real moments on protactinium, and their order, may be quite different, or they may vanish.", "The ground state's bands, in r²SCAN+rVV10, touch or overlap only slightly, and that functional can close a real gap.", "Spin–orbit coupling takes the ground state's density of states at the Fermi level from 0.07 to 0.24 per eV per atom."]}, "run_times": {"this_property": ["Our DFT code, r²SCAN+rVV10 single point with Bader charges (30 atoms, 108 k-points, spin-polarised): 2.2 min on 16 vCPUs (Intel Xeon)."]}}